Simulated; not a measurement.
{"formula": "SiO2", "space_group": "P4_32_12", "property": "Raman spectrum", "method": {"name": "harmonic modes at Γ, from force constants, Born charges and Raman tensors by perturbation theory in r²SCAN, with Placzek's formula for a powder's areas at 532 nm and 300 K, off resonance", "program": "The DFT code, with our own scripts for the modes, their symmetries and their areas", "known_error": "In our tests on 40 insulators, half of 110 measured Raman lines were met within 1.4%, and nine in ten within 7%; the line of largest area was the one that is measured strongest in 8 of 10 crystals (whose spectra we took from memory), and no efficiency was set against a measured one."}, "notes": ["Strongest means of largest area. Widths aren't calculated, and a narrow line may stand taller.", "Stability away from Γ wasn't calculated.", "The remaining notes are on the crystal's structure and ground state.", "A real form can lie above another if it is made at high pressure or temperature. DFT can also misrank two forms, as r²SCAN puts rutile above anatase, and hcp Co above bcc.", "The gap in r²SCAN is typically 20 to 30% too narrow, by our tests."], "caution": "Some of these results are doubtful; see the notes after them.", "values": {"lines_allowed_by_symmetry": 66, "strongest_line_cm-1": 112, "strongest_line_percent_of_area": 27, "strongest_line_efficiency_1e-9_per_cm_per_sr": 16, "total_efficiency_1e-9_per_cm_per_sr": 60, "lines": [{"frequency_cm-1": 13, "symmetry": "B1", "area_percent_of_strongest": null, "kinetic_energy_and_motion": "O 75%, Si 25%"}, {"frequency_cm-1": 58, "symmetry": "E", "area_percent_of_strongest": 38, "kinetic_energy_and_motion": "O 84%, Si 16%"}, {"frequency_cm-1": 111, "symmetry": "E", "area_percent_of_strongest": 34, "kinetic_energy_and_motion": "O 72%, Si 28%"}, {"frequency_cm-1": 112, "symmetry": "A1", "area_percent_of_strongest": 100, "kinetic_energy_and_motion": "O 67%, Si 33%"}, {"frequency_cm-1": 205, "symmetry": "A1", "area_percent_of_strongest": 22, "kinetic_energy_and_motion": "O 55%, Si 45%"}, {"frequency_cm-1": 220, "symmetry": "A1", "area_percent_of_strongest": 8, "kinetic_energy_and_motion": "O 72%, Si 28%"}, {"frequency_cm-1": 279, "symmetry": "A1", "area_percent_of_strongest": 10, "kinetic_energy_and_motion": "O 87%"}, {"frequency_cm-1": 308, "symmetry": "A1", "area_percent_of_strongest": 20, "kinetic_energy_and_motion": "O 91%"}, {"frequency_cm-1": 463, "symmetry": "A1", "area_percent_of_strongest": 97, "kinetic_energy_and_motion": "O 79%, Si 21%"}, {"frequency_cm-1": 1244, "symmetry": "E", "area_percent_of_strongest": "<1", "kinetic_energy_and_motion": "O 79%, Si 21%; stretches Si–O"}], "other_lines_cm-1": [31, 33, 100, 147, 181, 185, 201, 209, 242, 262, 299, 308, 308, 316, 359, 360, 375, 378, 385], "optical_modes_by_where_symmetry_allows_them": {"Raman": "13A1 + 14B1 + 13B2", "infrared": "13A2", "Raman and infrared": "26E"}, "mean_electronic_permittivity": 2.27}, "measured": ["Measured on SiO2 (amorphous): electronic permittivity 2.13 (293 K, square of refractive index).", "Measured on SiO2 (amorphous): electronic permittivity 2.13.", "Measured on SiO2 (phase not stated): electronic permittivity 2.3 (square of refractive index)."], "structure": {"cell": {"a": 7.527, "c": 8.645}, "sites": [["Si", "4a", 0.085, 0.085, 0], ["Si", "8b", 0.1194, 0.6749, 0.999], ["O", "8b", 0.0576, 0.3753, 0.404], ["O", "8b", 0.1191, 0.8836, 0.4521], ["O", "8b", 0.1359, 0.2057, 0.1469]], "relaxed_in": "r²SCAN", "starting_structure": "a measured one from the Crystallography Open Database"}, "ground_state": {"method": "r²SCAN", "program": "dft", "energy_above_hull_meV_per_atom": 11, "magnetic_order": "none"}, "notes_on_the_results": {"notes": ["Of the 66 lines, 10 are described in full, and 37 of the highest aren't listed at all. What is described has about 90% of the area, and takes in the 8 strongest above 50 cm⁻¹.", "Its lines under 50 cm⁻¹ aren't counted among the strongest, in the shares or in the efficiencies. They lie close to the laser's own line, and their areas go nearly as the inverse square of an unsure frequency. As calculated, and in percent of the strongest line above 50 cm⁻¹, those areas are 16 at 13, 4 at 31 and 62 at 33 cm⁻¹.", "The line at 463 cm⁻¹ is 97% as strong as the strongest, so a small error could make them change places.", "The lowest frequency is too near zero to tell whether the crystal would distort, since for such a vibration a real one under 20 cm⁻¹ can't be told from an imaginary one.", "Polar modes are given at their transverse frequencies, with only the Raman area that is scattered near those. Their longitudinal and oblique waves scatter at other frequencies, up to 1285 cm⁻¹, and are left out of the lines, the total and the shares.", "The remaining notes are on the crystal's structure and ground state.", "In a separate calculation of its elastic constants at 0 K, a strain lowered the structure's energy, so it came out mechanically unstable. These values are for it undistorted.", "The crystal lies 11 meV per atom above another structure of this formula, a measured one (COD 9005017) in space group P3_221."]}, "run_times": {"this_property": ["r²SCAN DFPT Γ-point phonons, permittivity and Born charges with their ground state (36 atoms, 3×3×3 k-mesh): 9.3 min on 16 vCPUs (AMD EPYC).", "r²SCAN DFPT Raman tensors and χ⁽²⁾ with their ground state (36 atoms, 2×2×2 k-mesh, 4×4×4 k-mesh for the field's response in a reduced basis): 22 min on 16 vCPUs (AMD EPYC).", "Together these used 8.2 vCPU-hours."]}}